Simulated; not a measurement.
{"formula": "Na3AgF7", "space_group": "Cm", "property": "magnetic ordering temperature, exchange couplings and magnons", "method": {"name": "r²SCAN fit to collinear orders' energies, with a classical Monte Carlo", "program": "The DFT code and UppASD 6.0.2", "known_error": "Our tests had too few crystals with such spins to give its error."}, "notes": ["These values belong to the calculated collinear order, which may well not be the real one, and another order would have others.", "The couplings are from the energies of collinear orders, with the relaxed crystal held. 10 runs were made, in cells of up to 22 atoms. The k-meshes have 60 to 80 points.", "The magnons are from linear spin-wave theory without anisotropy.", "The Curie–Weiss temperature is much rougher than an ordering temperature, and can have the wrong sign where couplings compete.", "A coupling's neighbours are the number of such pairs that an atom of its first site has, on average.", "With the same couplings, quantum spins S would have mean-field and Curie–Weiss temperatures (S + 1)/S times as large as these classical ones.", "The remaining notes are on the crystal's structure and ground state.", "r²SCAN can choose the wrong magnetic order, or give one to a crystal that really has none."], "caution": "Some of these results are doubtful; see the notes after them.", "structure": {"cell": {"a": 7.947, "b": 7.407, "c": 6.041, "beta": 122.16}, "sites": [["Na", "2a", 0, 0, 0], ["Na", "4b", 0.0047, 0.2719, 0.5417], ["Ag", "2a", 0.4945, 0, 0.0344], ["F", "2a", 0.3409, 0, 0.233], ["F", "2a", 0.6682, 0, 0.8643], ["F", "2a", 1.0007, 0, 0.6465], ["F", "4b", 0.1387, 0.3028, 0.2743], ["F", "4b", 0.3546, 0.1932, 0.7882]], "relaxed_in": "r²SCAN", "starting_structure": "a calculated one from the Alexandria database"}, "values": {"neel_temperature_K": 10, "mean_field_temperature_K": 15, "curie_weiss_temperature_K": -12, "model_keeps_the_order": true, "magnon_bandwidth_meV": 8.9, "fastest_magnon_speed_km_per_s": 4.5, "slowest_magnon_speed_km_per_s": 1.7, "mean_spins_with_what_they_induce_μB": {"Ag": 1.0}, "chief_couplings": [{"pair": "Ag–Ag", "distance_Å": 5.43, "neighbours": 4, "spins": "opposed", "J_meV": -0.85}, {"pair": "Ag–Ag", "distance_Å": 6.04, "neighbours": 2, "spins": "parallel", "J_meV": 0.11}, {"pair": "Ag–Ag", "distance_Å": 6.36, "neighbours": 4, "spins": "opposed", "J_meV": -0.04}, {"pair": "Ag–Ag", "distance_Å": 6.97, "neighbours": 2, "spins": "parallel", "J_meV": 0.0}, {"pair": "Ag–Ag", "distance_Å": 7.41, "neighbours": 2, "spins": "parallel", "J_meV": 0.11}]}, "ground_state": {"method": "r²SCAN", "program": "dft", "energy_above_hull_meV_per_atom": 36, "magnetic_order": "antiferromagnetic"}, "notes_on_the_results": {"notes": ["They are fitted to E = −Σ J e·e over pairs of unit vectors, so a positive J favours parallel spins. There are 5 couplings, out to 7.4 Å, which take in those of longer bonds. They have as many terms as there are energies, so nothing tests the fit. Divalent silver is like divalent copper, for which KCuF₃ came out over four times too warm, and it has hardly been tested here.", "All of one atom's couplings add up to: Ag +3.99 meV. In such a sum each counts as positive where it favours this order. In the model, parallel spins lie 3.6 meV per spin above this order, with the structure held.", "In the model this order is stable against every small turn, so no spiral, canting or other order lies lower.", "The remaining notes are on the crystal's structure and ground state.", "Without a U, the gap in r²SCAN of a compound with moments on an open d shell can be several times too narrow."]}, "run_times": {"this_property": ["r²SCAN single point, 10 runs (22 atoms, spin-polarised): from 10 s to 51 s (both of those: 80 k-points) on 16 vCPUs, summing to 3.9 min.", "UppASD, classical Heisenberg Monte Carlo temperature scan with the model's ground state and spin waves (2 spins and 14 couplings per cell, supercells of some thousands of spins): 25 s on 16 vCPUs (AMD EPYC).", "Together these used 70 vCPU-minutes."]}}